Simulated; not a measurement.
{"material": "amorphous SiO₂/largely crystalline HfO₂ with an oxide layer of 75% Dy and 25% Al", "family": "dipole layers between amorphous silica and largely crystalline hafnia", "design": {"dopant": "Dy", "codopant": "Al", "share": 25}, "added_cations_1e14_per_cm2": {"Al": 1.81, "Dy": 5.44}, "method": "Learned potentials made this structure. NEP89 quenched the two films, and PET-MAD relaxed them, and then, with every mass set to 25 u, melted the middle of the stack at 5000 K, held it at 3200 K for 4.5 ps, cooled it to 1400 K in 9 ps and then to 100 K, and relaxed it. r²SCAN in our DFT code at 500 eV (PAW, Γ point, dipole correction) then relaxed it for up to 12 steps, towards 0.12 eV/Å. Atoms tagged 0 stayed where the potentials put them, and those tagged 2 moved as one body. The undoped stacks' and crystalline oxides' values were calculated beforehand in our DFT code, with the same PAW files. A threshold shift is the vacuum step of a blank, which is the same stack with a layer of HfO₂, less this stack's. The learned potential is poor for open 4f shells, so it melted Y in place of Dy, and only the DFT relaxation tells the two apart. There Dy is trivalent, with its 4f electrons held in the core, so their levels are left out of the gap.", "check_against_measurements": "This method missed its check: for six elements, differences between mean shifts were 0.32 V off, where 0.25 was allowed and predicting no change gives 0.44. That supports a large change's direction, and not its size. The other quantities are unchecked. Measured with Al alone, in other stacks: +40 mV for each 10¹⁴/cm² (Suarez-Segovia et al., IEEE Electron Device Letters), and +0.12 V for 0.56 nm of its oxide (Zheng et al., IEEE Transactions on Electron Devices, 2022). Measured with Dy alone, in other stacks: about −0.25 V from a 1 nm cap, of which an unknown share reached the interface (Van Elshocht et al., Journal of Vacuum Science and Technology B 27, 209, 2009).", "limits": "There is no silicon channel, gate metal or fixed charge, and the layer was put at the interface by hand. The potentials have no explicit long-range electrostatics. PET-MAD's energies favour large dipoles more than r²SCAN's do, so it probably exaggerates differences between layers. The slab's free faces can set its gap. The melt's height is fixed by an assumed volume for each oxide, which the added thickness mostly repeats.", "note": "This is one small glass. Its step scatters from glass to glass by 0.6 to 1.2 V, depending on the layer, so only the mean of many is a prediction. A state's shares are as our DFT code divides it among the atoms, and another division would give other shares.", "caution": "Some of these results are doubtful; see the notes after them.", "zero_of_the_shifts": "The blank only adds HfO₂ to HfO₂, which should shift nothing, yet its vacuum step lies 0.26 ± 0.05 V from that of the stack with no layer, for an unknown cause. So the zero of these shifts is unsure by about that much, and those from the blank were mostly more negative than the measured ones.", "threshold_shift_of_all_cells_V": {"mean": -0.287, "standard_error": 0.082, "cells": 128, "mean_from_the_stack_with_no_layer": -0.023}, "r2SCAN": {"vacuum_step_hafnia_less_silica_eV": 0.344, "slab_gap_eV": 3.734, "highest_filled_state_shares": {"Si": 0.0, "O": 0.94, "Hf": 0.04, "Dy": 0.01, "Al": 0.01}, "lowest_empty_state_shares": {"Si": 0.29, "O": 0.7, "Hf": 0.0, "Dy": 0.01, "Al": 0.0}, "threshold_shift_V": -1.748, "largest_force_left_eV_per_angstrom": 0.116, "dopants": {"Al": {"effective_coordination_number": 3.97, "oxygen_bond_angstrom": 1.766, "share_of_its_oxygens_on_Si": 0.0, "share_of_its_oxygens_on_Hf": 0.71}, "Dy": {"effective_coordination_number": 4.76, "oxygen_bond_angstrom": 2.236, "share_of_its_oxygens_on_Si": 0.43, "share_of_its_oxygens_on_Hf": 0.52}}, "Si_O_Si_bridges": 44, "oxygens_on_one_Si": 8, "O_O_bonds": 0}, "structure_from_the_learned_potentials": {"cell_angstrom": [10.5, 10.5, 29.0], "elements": "Si O Si O O Si Si O Si O O O O Si O Si O O O O Si O Si O O Si Si Si O O O O Si O O Si O O O Si O O O Si O Si O O O O O O O Si Si O O O O O O O Si Si Si O Si O O Si O O O Hf O O O Hf Hf O Hf O O O O O O O O O O Hf O O O Hf O O O Hf O O O O O Hf O O O Hf O Hf O Hf Hf O Hf O O O O O Hf Hf O Hf Hf O O O Hf O Hf Hf O O Hf O O O Hf O Hf Hf O O O Dy Al O Al Dy Dy Dy O O O O O Dy Dy O O O", "tags": "00001100011011111111101000011110101011010100110101001100111000000000110012211121221212212221111111212211222122122122121112221111221221122122211111111111111111111111", "positions_angstrom": [[4.75, 7.036, 8.693], [2.42, 5.132, 5.947], [0.911, 1.338, 6.212], [9.968, 1.146, 5.443], [8.072, 0.828, 12.088], [7.291, 5.614, 9.339], [4.015, 5.354, 6.325], [6.361, 6.863, 8.903], [9.177, 10.267, 5.876], [10.382, 7.79, 10.055], [5.368, 0.9, 12.16], [8.077, 5.046, 8.046], [2.913, 1.831, 11.286], [3.727, 0.78, 12.193], [6.28, 4.562, 10.075], [9.045, 7.589, 10.951], [1.899, 4.128, 10.596], [8.973, 2.3, 17.861], [4.436, 0.327, 9.206], [2.121, 8.998, 9.286], [2.376, 4.936, 9.292], [4.184, 5.686, 7.934], [3.583, 9.535, 9.793], [8.884, 2.545, 8.158], [4.571, 6.675, 5.537], [6.017, 2.934, 6.3], [1.333, 4.062, 6.541], [6.713, 1.685, 11.677], [9.149, 7.327, 12.541], [7.602, 6.956, 14.75], [3.199, 0.821, 13.693], [9.097, 10.41, 7.516], [0.05, 9.992, 13.876], [2.568, 8.235, 5.556], [3.516, 9.822, 11.435], [8.727, 3.839, 7.184], [8.329, 9.049, 10.709], [6.696, 1.519, 10.02], [7.56, 3.459, 6.095], [8.283, 8.064, 13.775], [10.188, 4.301, 6.547], [7.012, 2.985, 12.581], [1.618, 2.688, 5.706], [0.97, 7.788, 8.909], [3.834, 5.649, 10.104], [9.11, 10.402, 11.221], [4.386, 8.223, 7.633], [10.314, 10.058, 12.224], [6.209, 0.022, 7.552], [9.662, 0.739, 9.946], [0.701, 8.116, 7.374], [10.209, 9.089, 5.355], [1.647, 6.322, 8.946], [2.692, 3.366, 11.804], [6.171, 10.5, 5.922], [0.667, 1.459, 7.812], [8.338, 6.261, 10.371], [4.28, 3.862, 11.866], [4.476, 8.128, 9.969], [5.818, 1.536, 5.46], [7.659, 10.104, 5.346], [1.819, 3.884, 8.062], [4.148, 8.184, 6.01], [5.887, 1.155, 8.661], [1.2, 8.951, 6.07], [4.926, 4.071, 5.907], [9.696, 1.158, 8.402], [5.078, 9.391, 5.42], [1.416, 9.284, 14.225], [5.045, 5.032, 11.073], [1.77, 10.483, 6.082], [5.759, 2.565, 7.87], [4.321, 7.349, 19.24], [4.271, 2.379, 23.23], [0.27, 9.383, 21.642], [4.989, 10.379, 15.74], [3.457, 8.119, 16.493], [5.443, 9.188, 19.502], [6.937, 7.629, 22.127], [9.472, 6.211, 17.763], [4.273, 5.878, 23.229], [3.128, 0.63, 23.652], [9.261, 0.678, 19.74], [5.57, 7.627, 23.599], [4.783, 4.469, 17.797], [0.273, 5.881, 21.641], [5.521, 9.382, 21.643], [3.641, 2.065, 18.744], [0.318, 4.129, 23.596], [8.047, 2.379, 21.838], [8.049, 5.879, 21.836], [2.735, 3.968, 18.408], [6.751, 7.573, 20.016], [9.44, 7.628, 19.888], [8.279, 3.895, 15.253], [5.478, 5.683, 19.429], [6.491, 8.997, 17.798], [1.205, 2.474, 17.981], [8.377, 4.129, 23.649], [0.184, 5.916, 19.47], [5.518, 2.38, 21.643], [3.129, 7.63, 23.651], [9.006, 9.396, 17.983], [1.447, 7.703, 20.027], [0.268, 2.378, 21.639], [9.522, 2.378, 23.226], [3.126, 4.13, 23.654], [9.298, 9.127, 14.478], [5.568, 4.128, 23.599], [9.525, 9.378, 23.23], [6.179, 1.898, 17.775], [9.522, 5.878, 23.227], [0.321, 0.63, 23.598], [5.39, 2.571, 19.526], [1.686, 4.129, 22.126], [2.799, 9.38, 21.839], [3.21, 9.624, 15.083], [5.521, 5.879, 21.642], [6.47, 0.559, 19.877], [9.449, 4.278, 19.452], [1.384, 4.106, 20.006], [8.379, 0.631, 23.654], [4.273, 9.379, 23.228], [6.936, 0.629, 22.128], [6.772, 6.141, 17.799], [10.416, 9.446, 19.573], [8.105, 7.613, 18.384], [1.221, 9.352, 18.017], [2.796, 2.38, 21.841], [2.8, 5.878, 21.839], [2.324, 0.651, 18.213], [5.569, 0.631, 23.601], [1.685, 0.628, 22.124], [2.614, 7.842, 18.289], [3.688, 9.774, 18.847], [8.048, 9.38, 21.845], [1.688, 7.629, 22.125], [1.873, 5.908, 18.173], [8.379, 7.626, 23.653], [0.32, 7.63, 23.597], [6.935, 4.129, 22.125], [2.408, 0.635, 16.238], [7.898, 0.648, 18.093], [10.342, 2.47, 19.495], [2.867, 3.776, 16.259], [4.381, 8.339, 14.025], [10.445, 1.066, 14.388], [6.741, 4.874, 14.023], [5.822, 1.362, 16.085], [7.06, 8.879, 13.145], [4.558, 4.232, 16.055], [8.409, 1.937, 14.391], [5.618, 7.801, 15.843], [8.233, 4.381, 17.517], [6.755, 4.076, 19.875], [5.195, 5.657, 15.265], [5.486, 2.923, 15.283], [1.298, 0.639, 19.996], [7.542, 0.839, 15.948], [5.304, 8.302, 12.197], [1.867, 2.302, 14.976], [1.958, 3.485, 13.185], [4.101, 4.239, 20.023], [5.674, 6.098, 12.101]]}, "structure_after_r2SCAN": {"cell_angstrom": [10.5, 10.5, 29.0], "elements": "Si O Si O O Si Si O Si O O O O Si O Si O O O O Si O Si O O Si Si Si O O O O Si O O Si O O O Si O O O Si O Si O O O O O O O Si Si O O O O O O O Si Si Si O Si O O Si O O O Hf O O O Hf Hf O Hf O O O O O O O O O O Hf O O O Hf O O O Hf O O O O O Hf O O O Hf O Hf O Hf Hf O Hf O O O O O Hf Hf O Hf Hf O O O Hf O Hf Hf O O Hf O O O Hf O Hf Hf O O O Dy Al O Al Dy Dy Dy O O O O O Dy Dy O O O", "tags": "00001100011011111111101000011110101011010100110101001100111000000000110012211121221212212221111111212211222122122122121112221111221221122122211111111111111111111111", "positions_angstrom": [[4.75, 7.036, 8.693], [2.42, 5.132, 5.947], [0.911, 1.338, 6.212], [9.968, 1.146, 5.443], [7.989, 0.74, 12.059], [7.256, 5.581, 9.332], [4.015, 5.354, 6.325], [6.361, 6.863, 8.903], [9.177, 10.267, 5.876], [10.372, 7.762, 10.046], [5.293, 0.871, 12.154], [8.077, 5.046, 8.046], [2.808, 1.657, 11.276], [3.669, 0.656, 12.208], [6.222, 4.511, 10.008], [9.006, 7.556, 10.905], [1.787, 4.013, 10.602], [8.818, 1.826, 17.758], [4.438, 0.279, 9.207], [2.107, 9.0, 9.264], [2.292, 4.89, 9.352], [4.184, 5.686, 7.934], [3.576, 9.494, 9.792], [8.884, 2.545, 8.158], [4.571, 6.675, 5.537], [6.017, 2.934, 6.3], [1.333, 4.062, 6.541], [6.646, 1.622, 11.675], [9.072, 7.267, 12.489], [7.368, 6.831, 14.595], [3.116, 0.579, 13.693], [9.097, 10.41, 7.516], [-0.096, 9.798, 13.809], [2.568, 8.235, 5.556], [3.522, 9.701, 11.434], [8.727, 3.839, 7.184], [8.284, 8.998, 10.571], [6.67, 1.502, 10.019], [7.56, 3.459, 6.095], [8.116, 7.957, 13.682], [10.188, 4.301, 6.547], [6.945, 2.921, 12.562], [1.618, 2.688, 5.706], [0.97, 7.788, 8.909], [3.739, 5.495, 10.107], [9.023, 10.337, 11.166], [4.386, 8.223, 7.633], [10.2, 9.913, 12.16], [6.209, 0.022, 7.552], [9.622, 0.731, 9.942], [0.701, 8.116, 7.374], [10.209, 9.089, 5.355], [1.617, 6.301, 8.963], [2.601, 3.204, 11.773], [6.171, 10.5, 5.922], [0.667, 1.459, 7.812], [8.321, 6.204, 10.346], [4.208, 3.66, 11.767], [4.393, 8.03, 9.968], [5.818, 1.536, 5.46], [7.659, 10.104, 5.346], [1.819, 3.884, 8.062], [4.148, 8.184, 6.01], [5.887, 1.155, 8.661], [1.2, 8.951, 6.07], [4.926, 4.071, 5.907], [9.696, 1.158, 8.402], [5.078, 9.391, 5.42], [1.265, 9.043, 14.073], [4.967, 4.869, 11.033], [1.77, 10.483, 6.082], [5.759, 2.565, 7.87], [4.06, 6.926, 19.111], [4.012, 1.931, 23.139], [0.011, 8.934, 21.551], [4.658, 10.128, 15.898], [3.19, 7.729, 16.403], [5.172, 8.759, 19.427], [6.678, 7.18, 22.036], [9.148, 5.705, 17.734], [4.014, 5.429, 23.138], [2.868, 0.181, 23.561], [9.004, 0.227, 19.675], [5.311, 7.179, 23.509], [4.527, 4.131, 17.7], [0.014, 5.433, 21.55], [5.262, 8.933, 21.552], [3.471, 1.634, 18.531], [0.059, 3.68, 23.506], [7.788, 1.93, 21.747], [7.79, 5.431, 21.746], [2.496, 3.553, 18.304], [6.485, 7.128, 19.926], [9.186, 7.182, 19.812], [8.028, 3.596, 15.314], [5.208, 5.279, 19.34], [6.243, 8.594, 17.738], [1.009, 2.063, 17.899], [8.118, 3.681, 23.558], [-0.088, 5.452, 19.387], [5.259, 1.932, 21.552], [2.87, 7.182, 23.56], [8.764, 8.948, 17.901], [1.186, 7.264, 19.929], [0.008, 1.93, 21.548], [9.263, 1.93, 23.135], [2.867, 3.681, 23.563], [9.129, 8.982, 14.438], [5.309, 3.68, 23.508], [9.266, 8.93, 23.139], [6.102, 1.675, 17.728], [9.263, 5.43, 23.136], [0.062, 0.182, 23.508], [5.137, 2.146, 19.461], [1.427, 3.681, 22.035], [2.54, 8.932, 21.748], [3.025, 9.298, 15.065], [5.262, 5.43, 21.551], [6.197, 0.126, 19.759], [9.196, 3.794, 19.427], [1.144, 3.668, 19.913], [8.12, 0.183, 23.563], [4.014, 8.931, 23.137], [6.677, 0.181, 22.037], [6.465, 5.787, 17.667], [10.174, 8.999, 19.486], [7.858, 7.176, 18.315], [0.964, 8.922, 17.925], [2.537, 1.932, 21.75], [2.541, 5.43, 21.749], [2.094, 0.23, 18.113], [5.31, 0.182, 23.51], [1.426, 0.18, 22.034], [2.329, 7.41, 18.2], [3.416, 9.337, 18.792], [7.789, 8.931, 21.755], [1.428, 7.181, 22.034], [1.589, 5.478, 18.074], [8.12, 7.178, 23.562], [0.061, 7.182, 23.507], [6.676, 3.681, 22.034], [2.038, 0.228, 16.142], [7.678, 0.21, 18.046], [10.135, 2.013, 19.406], [2.662, 3.438, 16.175], [4.325, 8.086, 14.054], [10.269, 0.863, 14.333], [6.671, 4.696, 14.016], [5.607, 1.052, 16.093], [6.982, 8.8, 12.932], [4.357, 3.871, 15.959], [8.205, 1.658, 14.451], [5.36, 7.355, 15.933], [7.86, 3.854, 17.611], [6.51, 3.672, 19.746], [5.001, 5.296, 15.173], [5.276, 2.552, 15.229], [1.052, 0.213, 19.886], [7.288, 0.451, 15.888], [5.181, 8.074, 12.218], [1.708, 1.988, 14.908], [1.901, 3.27, 13.17], [3.858, 3.788, 19.924], [5.576, 5.91, 12.086]]}, "notes_on_the_results": {"known_limit": "Where our DFT code holds a lanthanide's 4f shell in the core, it uses pslibrary's PAW files with an added f projector. That projector was set by agreement with VASP, so a repeat in VASP isn't wholly independent. "}, "run_times": ["melt and quench of 2 cells with the learned potential PET-MAD, 64 runs (164 atoms): 2,226 to 5,604 s each on 4 vCPUs (AMD EPYC, Intel Xeon).", "r²SCAN relaxation in our DFT code, 128 runs (164 atoms): 126 to 999 s each on 16 vCPUs (AMD EPYC, Intel Xeon).", "HSE06 single point in our DFT code, 4 runs (164 atoms): 630 to 1,630 s each on 16 vCPUs (AMD EPYC, Intel Xeon)."]}